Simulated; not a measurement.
{"formula": "CaHf4S8", "space_group": "R-3m", "property": "surface energy and work function", "of": {"face": "(0 0 0 1)", "terminations": ["4 S, with 4 Hf at 1.49 Å beneath it as cut", "Ca, with 4 S at 1.84 Å beneath it as cut"]}, "method": {"name": "r²SCAN on a slab", "program": "dft", "known_error": "In our r²SCAN tests, work functions were 0.2 eV too low on average and up to 0.7 (37 faces of 16 crystals), and five elements' mean surface energies within 21% of measurement; compounds' are untested."}, "notes": ["The surface stress is rough: in our test on one face of a metal, it went from 0.8 to 1.9 N/m with the mesh and the thickness.", "The cut breaks 6.6 Ca–S (2.79 Å) bonds per nm², for the two new faces together.", "The slab's two sides differ, so its energy and stress are their means, and any pair of numbers is in the order of the terminations.", "The slab is bare and stoichiometric. A learned potential (PET-OMat) chose its cut and starting positions, from which r²SCAN relaxed it, with its middle held. A reconstruction may have been missed, and no other thickness was tried.", "The values leave out spin–orbit coupling."], "caution": "Some of these results are doubtful; see the notes after them.", "structure": {"cell": {"a": 7.223, "c": 19.947}, "sites": [["Ca", "3a", 0, 0, 0], ["Hf", "3b", 0, 0, 0.5], ["Hf", "9d", 0.5, 0, 0.5], ["S", "6c", 0, 0, 0.2396], ["S", "18h", 0.1651, 0.8349, 0.5749]], "relaxed_in": "r²SCAN", "starting_structure": "a calculated one from the Alexandria database", "slab": {"atoms": 26, "thickness_A": 13.3, "surface_cell": {"a": 7.22, "b": 7.22, "gamma": 120.0}}}, "values": {"mean_surface_energy_J_per_m2": 0.43, "work_function_eV": [5.02, 0.95], "mean_tensile_surface_stress_averaged_over_directions_N_per_m": -0.2, "outer_atoms_move_out_from_slab_middle_A": [{"S": -0.03}, {"Ca": -0.4}]}, "ground_state": {"method": "r²SCAN", "program": "dft", "energy_above_hull_meV_per_atom": 0, "magnetic_order": "none"}, "notes_on_the_results": {"notes": ["A work function as low as this is doubtful, and the real one is probably higher.", "Another cut of this face gives 0.37 J/m²."]}, "run_times": {"this_property": ["The learned potential PET-OMat, first guess at the structure, which DFT may not use (13 atoms): 7 s on 4 vCPUs (Intel Xeon).", "The learned potential PET-OMat, screening and relaxations of candidate slabs, 3 runs (at most 112 atoms): from 55 s (1 face) to 5.1 min (13 faces) on 16 vCPUs (Intel Xeon), summing to 7.0 min.", "r²SCAN relaxation in a fixed cell, 4 runs (cell with vacuum): from 27 s (26 atoms, 25 k-points, 6 steps) to 96 s (52 atoms, 15 k-points, 5 steps) on 16 vCPUs, summing to 3.2 min.", "r²SCAN single point, 8 runs: from 24 s (13 atoms, 640 k-points) to 2.1 min (52 atoms, 40 k-points, cell with vacuum) on 16 vCPUs, summing to 9.2 min.", "Together these used 5.2 vCPU-hours.", "These runs were for 4 cuts of its faces together."]}}